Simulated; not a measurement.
{"formula": "NaLiS", "space_group": "P4/nmm", "property": "lattice thermal conductivity", "of": {"temperature_K": 300}, "method": {"name": "the phonons' Boltzmann equation with three-phonon, four-phonon and isotope scattering, and wave-like tunnelling between branches, on forces from r²SCAN", "program": "The DFT code, phono3py 4.13 and FourPhonon 1.3, with our own scripts for the force constants", "known_error": "In our test of r²SCAN near 300 K on 44 crystals that are bonded in three dimensions, it lay typically 13% above single crystals' measured values and 50% above polycrystals', and one in ten was off by a factor of 2."}, "notes": ["The crystal is taken as perfectly ordered, and any mixing of its elements on one kind of site, as in a solid solution, would usually lower the conductivity, and greatly if their masses differ widely.", "The conductivity is a mean over directions, for the perfect lattice as it is at 0 K, whether or not that survives to this temperature.", "The force constants were fitted to the forces in 108 randomly displaced supercells, with Born charges found by perturbation theory with r²SCAN.", "The strongest bonds set the cubic forces' share, which says little of a loosely held atom.", "The carriers' medians are weighted by the heat that each mode carries, and that of the free path needn't be the product of the other two. These medians follow whichever modes still carry the heat, so more scattering can raise them.", "Branches are counted from the lowest at each wavevector.", "The phonons' mesh has 2,025 wavevectors, and a listed mode's share of the heat is that of all its equivalent wavevectors together. The modes nearest Γ also stand for the longer waves that the mesh misses, so their shares, and those of the lowest frequencies, depend on the mesh. The four-phonon rates are sampled at random, so the lifetime and share of a mode that is scattered mostly that way can be far off.", "Tunnelling between branches is in the conductivity, and is left out of the shares of the heat and of the medians.", "Wavevectors q are in the reciprocal axes of the conventional cell.", "The remaining notes are on the crystal's structure and ground state.", "The gap in r²SCAN is typically 20 to 30% too narrow, by our tests."], "structure": {"origin_choice": 2, "cell": {"a": 4.011, "c": 6.495}, "sites": [["Na", "2c", 0.25, 0.25, 0.3509], ["Li", "2a", 0.75, 0.25, 0], ["S", "2c", 0.25, 0.25, 0.783]], "relaxed_in": "r²SCAN", "starting_structure": "a calculated one from the Materials Project"}, "values": {"conductivity_W_per_m_K": 4.3, "conductivity_by_axis_W_per_m_K": {"a": 4.6, "b": 4.6, "c": 3.8}, "isotopically_pure_conductivity_W_per_m_K": 4.4, "conductivity_in_100_nm_grains_W_per_m_K": 3.5, "conductivity_by_axis_within_one_100_nm_grain_W_per_m_K": {"a": 3.8, "b": 3.8, "c": 3.0}, "frequency_below_which_heat_is_carried_in_100_nm_grains_cm-1": {"50%": 118, "90%": 318}, "percent_of_heat_by_the_lowest_three_branches_in_100_nm_grains": 56, "lattice_thermal_diffusivity_mm2_per_s": 2.0, "isochoric_heat_capacity_MJ_per_m3_K": 2.1, "heat_carriers": {"median_free_path_nm": 9.1, "median_speed_km_per_s": 3.2, "median_lifetime_ps": 2.9, "percent_of_heat_capacity_that_carries_half_the_heat": 2.8}, "frequency_below_which_heat_is_carried_cm-1": {"50%": 101, "90%": 218}, "percent_of_heat_by_frequency_cm-1": {"0 to 50": 25, "50 to 100": 24, "100 to 150": 21, "150 to 200": 17, "200 to 250": 4, "250 to 300": 0, "300 to 350": 2, "350 to 400": 4, "over 400": 2}, "percent_of_heat_by_branch": {"1": 14, "2": 25, "3": 24, "4": 3, "5": 6, "6": 2, "7 to 18": 26}, "modes_that_carry_the_most_heat": [{"branch": 3, "at": "q = (1/15, 0, 0)", "equivalent_wavevectors": 4, "frequency_cm-1": 35, "speed_km_per_s": 6.3, "lifetime_ps": 31, "percent_of_heat": 4.3}, {"branch": 2, "at": "q = (1/15, 0, 1/9)", "equivalent_wavevectors": 8, "frequency_cm-1": 28, "speed_km_per_s": 3.5, "lifetime_ps": 37, "percent_of_heat": 2.7}, {"branch": 2, "at": "q = (1/15, 1/15, 0)", "equivalent_wavevectors": 4, "frequency_cm-1": 33, "speed_km_per_s": 4.1, "lifetime_ps": 45, "percent_of_heat": 2.3}, {"branch": 3, "at": "q = (1/15, 0, 1/9)", "equivalent_wavevectors": 8, "frequency_cm-1": 49, "speed_km_per_s": 6.1, "lifetime_ps": 9.9, "percent_of_heat": 2.2}, {"branch": 2, "at": "q = (1/15, 1/15, 1/9)", "equivalent_wavevectors": 8, "frequency_cm-1": 39, "speed_km_per_s": 4.0, "lifetime_ps": 19, "percent_of_heat": 1.7}, {"branch": 3, "at": "q = (0, 0, 1/9)", "equivalent_wavevectors": 2, "frequency_cm-1": 33, "speed_km_per_s": 5.8, "lifetime_ps": 26, "percent_of_heat": 1.6}, {"branch": 2, "at": "q = (1/15, 0, 0)", "equivalent_wavevectors": 4, "frequency_cm-1": 21, "speed_km_per_s": 3.8, "lifetime_ps": 26, "percent_of_heat": 1.3}, {"branch": 3, "at": "q = (1/15, 1/15, 1/9)", "equivalent_wavevectors": 8, "frequency_cm-1": 57, "speed_km_per_s": 5.7, "lifetime_ps": 5.5, "percent_of_heat": 1.0}], "heat_capacity_weighted_anharmonic_linewidth_percent_of_frequency": 2.7, "cubic_forces_at_classical_thermal_displacements_percent_of_harmonic": 21, "four_phonon_percent_of_heat_carrying_phonons_scattering": 20, "tunnelling_percent_of_conductivity": 5}, "ground_state": {"method": "r²SCAN", "program": "dft", "energy_above_hull_meV_per_atom": 0, "magnetic_order": "none"}, "notes_on_the_results": {"notes": ["The conductivity would be 35% higher without four-phonon scattering, and 2% lower in the relaxation-time approximation.", "Our own correction for the longest sound waves, which phono3py's mesh samples poorly, gives 8% of the conductivity.", "The grains' walls are taken to scatter every phonon. The conductivity in grains includes 0.21 W/(m K) of tunnelling, which was calculated again with the walls' scattering added to the modes' widths. The values by axis within one grain include tunnelling.", "Tunnelling isn't calculated again for the mean values without four-phonon scattering and with one isotope of each element, but is held at 0.21 W/(m K).", "By the fitted force constants, the lowest optical mode at Γ is 140 cm⁻¹, moving the atoms mostly perpendicular to c, with 91% of its kinetic energy on Na; and the lowest mode of the waves that double the cell, at Z, is 73 cm⁻¹, moving the atoms mostly perpendicular to c, with 66% of its kinetic energy on S, 19% on Na and 15% on Li. A mode can be low because its atoms are heavy, so these shares needn't show which atom is held most loosely.", "A separate calculation of its harmonic spectrum, by frozen waves, found no imaginary mode at its own wavevectors."]}, "run_times": {"this_property": ["Drawing of randomly displaced supercells: 1 s on 4 vCPUs (Intel Xeon).", "r²SCAN single point, 110 runs: from 7 s (18 atoms, 18 k-points) to 19 s (18 atoms, 48 k-points) on 4 vCPUs (AMD EPYC), summing to 20 min.", "r²SCAN single point, 2 runs (30 atoms, 3×3×3 k-mesh): 7 to 9 s each on 16 vCPUs (AMD EPYC).", "r²SCAN DFPT permittivity and Born charges with their ground state (6 atoms, 96 k-points, further k-points of its own for the field's response): 13 s on 4 vCPUs (AMD EPYC).", "phono3py and FourPhonon, phonon Boltzmann transport with three-phonon scattering and randomly sampled four-phonon processes, after a fit of force constants to given forces (6 atoms, 2,025 three-phonon q-points): 5.3 min on 16 vCPUs (AMD EPYC).", "Together these used 2.8 vCPU-hours."]}}